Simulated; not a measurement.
{"formula": "C12H14N2O2S2", "space_group": "P-1", "property": "orbital make-up of the electronic states", "method": {"name": "r²SCAN+rVV10, with Löwdin's projections of the states", "program": "our DFT code", "known_error": "In our tests on 61 crystals, our DFT code and VASP agreed within 0.05 eV on a centre and 1 point on a share nine times in ten, but another choice of orbitals often changes a share by 10 to 60% of itself, and typically moves a centre by 0.1 eV, or by 0.3 for an early metal's d and 0.7 for a metal's p."}, "notes": ["Our DFT code projects the states on free atoms' orbitals, made orthogonal by Löwdin's method, and our own script averages over energy, so counts and shares are approximate.", "A shell's centre is the mean energy of the middle 80% of its filled states, over all its element's atoms, and its marks are the means around their 10% and 90% points. Its count includes its share of the bonds, so a formally empty shell has one too.", "Energies are from the valence-band top, and states are counted down to −12 eV. A shell may have gaps between its marks, so its centre is a mean and needn't be a level. Weight in a distant band can pull a mark far out, and the centre too.", "The shares of the highest filled and the lowest empty state are means over any states that are degenerate with them. Those within 0.3 eV can differ, since a flatter band nearby can outweigh that state.", "The rest of the states lies in shells that aren't named, such as most elements' outer s, or in no orbital, as between the atoms.", "The remaining notes are on the crystal's structure and ground state.", "In a crystal of molecules, the gap in r²SCAN+rVV10 was typically 35 to 45% narrower than by G₀W₀ in our tests."], "caution": "Some of these results are doubtful; see the notes after them.", "structure": {"cell": {"a": 7.213, "b": 8.005, "c": 11.016, "alpha": 93.04, "beta": 94.95, "gamma": 101.7}, "sites": [["C", "2i", 0.0034, 0.3122, 0.3751], ["C", "2i", 0.0912, 0.3966, 0.2692], ["C", "2i", 0.1145, 0.2095, 0.5603], ["C", "2i", 0.1843, 0.364, 0.9458], ["C", "2i", 0.2445, 0.537, 0.9915], ["C", "2i", 0.2418, 0.1596, 0.77], ["C", "2i", 0.2567, 0.3301, 0.8383], ["C", "2i", 0.2766, 0.1802, 0.6382], ["C", "2i", 0.3615, 0.6322, 0.9181], ["C", "2i", 0.4435, 0.9187, 0.2031], ["C", "2i", 0.4546, 0.1855, 0.6043], ["C", "2i", 0.4756, 0.7736, 0.5165], ["H", "2i", 0.0201, 0.5826, 0.7981], ["H", "2i", 0.0785, 0.6089, 0.5771], ["H", "2i", 0.0897, 0.8123, 0.6522], ["H", "2i", 0.0909, 0.2674, 0.9898], ["H", "2i", 0.0994, 0.0832, 0.7766], ["H", "2i", 0.1833, 0.5202, 0.2995], ["H", "2i", 0.1757, 0.3164, 0.2256], ["H", "2i", 0.2019, 0.5903, 0.0743], ["H", "2i", 0.2743, 0.8465, 0.3377], ["H", "2i", 0.3551, 0.0273, 0.9122], ["H", "2i", 0.3504, 0.8269, 0.5287], ["H", "2i", 0.4304, 0.7656, 0.9305], ["H", "2i", 0.4343, 0.6346, 0.5201], ["H", "2i", 0.4147, 0.1807, 0.4085], ["O", "2i", 0.0501, 0.8291, 0.4137], ["O", "2i", 0.1595, 0.2864, 0.4591], ["N", "2i", 0.3792, 0.0664, 0.827], ["N", "2i", 0.4072, 0.8495, 0.3116], ["S", "2i", 0.2713, 0.988, 0.1194], ["S", "2i", 0.3983, 0.5123, 0.793]], "relaxed_in": "r²SCAN+rVV10", "starting_structure": "a measured one from the Crystallography Open Database"}, "values": {"filled_shells": {"C 2p": {"electrons_per_atom": 2.7, "centre_eV": -5.16, "lower_mark_eV": -9.2, "upper_mark_eV": -1.3}, "H 1s": {"electrons_per_atom": 0.7, "centre_eV": -5.8, "lower_mark_eV": -10.3, "upper_mark_eV": -3.0}, "O 2p": {"electrons_per_atom": 4.5, "centre_eV": -4.29, "lower_mark_eV": -8.7, "upper_mark_eV": -1.6}, "N 2p": {"electrons_per_atom": 3.7, "centre_eV": -6.16, "lower_mark_eV": -10.9, "upper_mark_eV": -0.9}, "S 3p": {"electrons_per_atom": 4.1, "centre_eV": -2.08, "lower_mark_eV": -5.9, "upper_mark_eV": -0.2}}, "shares_within_0.3_eV_of_the_valence_band_top_percent": {"S 3p": 45, "C 2p": 42, "N 2p": 8, "O 2p": 2, "H 1s": 1, "the rest": 2}, "shares_within_0.3_eV_of_the_conduction_band_bottom_percent": {"C 2p": 63, "O 2p": 12, "S 3p": 10, "N 2p": 7, "H 1s": 4, "the rest": 5}, "shares_of_the_highest_filled_state_percent": {"C 2p": 64, "S 3p": 28, "N 2p": 7, "H 1s": 1, "the rest": 1}, "shares_of_the_lowest_empty_state_percent": {"C 2p": 63, "O 2p": 11, "S 3p": 10, "N 2p": 7, "H 1s": 4, "the rest": 5}}, "ground_state": {"method": "r²SCAN+rVV10", "program": "our DFT code", "energy_above_hull_meV_per_atom": 181, "magnetic_order": "none"}, "notes_on_the_results": {"notes": ["What a shell has below the lowest energy that is counted, as in the 2s bands of N, O and F, is left out, so its count can be short. That limit may run through a band here, so the marks and centres of H 1s and N 2p may depend on it.", "The remaining notes are on the crystal's structure and ground state.", "Its volume ends 7% smaller than in the measured structure from which it began. The calculation leaves out thermal and zero-point expansion.", "Another structure of this formula, in space group P-1 too, made of separate C₆H₇ONS molecules, lies 29 meV per atom below the crystal."]}, "run_times": {"this_property": ["Our DFT code, r²SCAN+rVV10 single point with density of states (64 atoms, 48 k-points, 280-point k-mesh for the density of states): 2.0 min on 16 vCPUs (AMD EPYC)."]}}